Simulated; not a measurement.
{"formula": "FeSb(PO4)2", "space_group": "P2_1/m", "property": "effective masses", "method": {"name": "r²SCAN+U+rVV10 without spin–orbit coupling or phonons, as the bare bands' conductivity masses, averaged over each edge's carriers at 300 K", "program": "The DFT code and BoltzTraP2 26.3.1"}, "notes": ["A carrier's mass is the harmonic mean over directions.", "The distance to the next band is the least at one k-point, among the states within 0.1 eV of the edge.", "The moments are held in their order, which a real crystal may have lost at 300 K. Another order, even of nearly the same energy, can halve or double a heavy mass.", "Values are capped at 50 mₑ. A heavier mass is only rough, and the interpolation's noise can make it far too light.", "These masses can depend strongly on the U, and with the same U two codes differed by a quarter in one of our tests. Real carriers in such a crystal may hop as small polarons, which are left out.", "The remaining notes are on the crystal's structure and ground state.", "In our tests on oxides, the gap in r²SCAN with a U missed measured ones by 0.5 eV on average, and was about as often too wide as too narrow.", "r²SCAN+U+rVV10 can choose the wrong magnetic order, or give one to a crystal that really has none."], "caution": "Some of these results are doubtful; see the notes after them.", "structure": {"cell": {"a": 4.86, "b": 6.319, "c": 9.874, "beta": 99.29}, "sites": [["Fe", "2e", 0.1522, 0.25, 0.2087], ["Sb", "2e", 0.2713, 0.25, 0.6723], ["P", "2e", 0.7583, 0.25, 0.3966], ["P", "2e", 0.854, 0.25, 0.8918], ["O", "2e", 0.1538, 0.25, 0.8553], ["O", "2e", 0.442, 0.25, 0.3724], ["O", "2e", 0.8603, 0.25, 0.5501], ["O", "2e", 0.8852, 0.25, 0.0479], ["O", "4f", 0.1166, 0.5678, 0.6798], ["O", "4f", 0.3025, 0.55, 0.1694]], "relaxed_in": "r²SCAN+U+rVV10 (U = 2.5 eV on Fe)", "starting_structure": "a calculated one from the Materials Project"}, "values": {"electron_mass_mₑ": "over 50", "electron_masses_by_direction_mₑ": {"at 5° from c": "over 50", "at 5° from the normal to the bc plane": "over 50", "along b": "over 50"}, "electron_density_of_states_mass_mₑ": 22, "effective_density_of_conduction_states_at_300_K_per_cm3": 2.6e+21, "distance_to_the_next_conduction_band_of_its_spin_eV": 0.0, "hole_mass_mₑ": 1.9, "hole_masses_by_direction_mₑ": {"along b": 0.86, "along a": 2.4, "normal to the ab plane": "over 50"}, "hole_density_of_states_mass_mₑ": 5.0, "effective_density_of_valence_states_at_300_K_per_cm3": 2.8e+20, "distance_to_the_next_valence_band_of_its_spin_eV": 0.0}, "ground_state": {"method": "r²SCAN+U+rVV10", "program": "dft", "energy_above_hull_meV_per_atom": 44, "magnetic_order": "antiferromagnetic"}, "notes_on_the_results": {"notes": ["Electrons: 66 mₑ at 5° from c, 87 at 5° from the normal to the bc plane and 230 along b, with a harmonic mean of 97. Their density-of-states mass, with all bands and valleys, is 21.8 mₑ. At the edge's own wavevector, the next band of its spin lies 0.05 eV higher. Among the states within 0.1 eV of the edge, that vertical distance falls to zero.", "Holes: 0.86 mₑ along b, 2.37 along a and 200 normal to the ab plane, with a harmonic mean of 1.89. Their density-of-states mass, with all bands and valleys, is 5.01 mₑ. Two bands of one spin meet at the edge, to within 5 meV.", "The magnetic cell is twice as large as the crystal's primitive cell. That folds the bands, so the next band can be the same one, brought from another wavevector.", "The remaining notes are on the crystal's structure and ground state.", "The crystal's relaxation moved far from the starting structure.", "The crystal's strongest bonds, judged by their lengths, formed layers before its relaxation, and now form a three-dimensional network."], "on_the_method": {"known_error": "We have no test on magnets or on bands as narrow as its electrons', whose masses depend strongly on the functional and the U, and whose real carriers often hop as small polarons."}}, "run_times": {"this_property": ["r²SCAN+U+rVV10 single point with band energies, 8 runs (48 atoms, 72 k-points, spin-polarised): from 38 s (bands at 2 k-points) to 4.0 min (bands at 286 k-points) on 16 vCPUs (AMD EPYC), summing to 20 min.", "BoltzTraP2, band interpolation and Boltzmann transport (48 atoms, 24 bands, 576 irreducible k-points): 13 s on 4 vCPUs (AMD EPYC).", "Together these used 5.4 vCPU-hours."]}}